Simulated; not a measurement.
{"fragment": "Al(EtCp)(CH3)2", "formula": "AlC9H15", "abbreviations": {"EtCp": "ethylcyclopentadienyl, C7H9"}, "face": "RuAl(100)", "about": "Part of a network of reactions for the thermal atomic layer deposition of RuAl on itself. The slab was cut from the crystal at rev-vdW-DF2's lattice (a = 2.993 Å), and is 8.8 Å thick, with its lowest 57% of atoms held and Al outermost. In rev-vdW-DF2 it had the lowest surface energy of 8 endings of 5 low-index faces that aren't polar, each in its smallest cell, at chemical potentials midway between those of the film's equilibria with its two neighbouring solids. In rev-vdW-DF2's tests of this slab with Cl, CO and an adatom, a finer k-mesh than the energies' moved an energy of adsorption by up to 0.02 eV (0.9%), a wider cell (where the site was the same) by 0.02 eV (0.9%), and more held layers by 0.02 eV (1.2%), where the percentages are of those energies' mean size.", "method": "Plane-wave PAW DFT. rev-vdW-DF2 made the structures and vibrations, from starts that learned potentials proposed, and r²SCAN+rVV10, optB88-vdW and RPBE are single points on those structures. optB88-vdW is close kin to rev-vdW-DF2, so their agreement shows little, and RPBE has no dispersion, so it binds large fragments too weakly. A star marks what is adsorbed. Each fragment is alone in its cell on a clean face, where a film that grows is crowded and rough. Energies are electronic, with no zero-point energy unless they say so. The slab is Al72Ru54, with its lowest 72 atoms held, in a cell of 1.61 nm² by 27.5 Å, with a dipole correction. Its k-mesh is 2×2 shifted for structures and 3×3 for energies, which are extrapolated from a Gaussian smearing of 0.2 eV. Each energy had a search for lower electronic states. rev-vdW-DF2's also tested for a magnet, and the other methods have spin only where it found one. Free molecules and solids were relaxed in rev-vdW-DF2 too, in cells and meshes of their own, and each method has one cutoff for them and the slab. Atoms count as bonded within 1.22 times the sum of their covalent radii plus 0.1 Å, and hollows of different stacking aren't told apart. Wavenumbers are with the slab held still, so by the reduced mass the stretch of a bond to one of its atoms is too low, by up to about half where that atom is much the lighter.", "search": "The learned potential PET-MAD relaxed 112 starts, which were made by docking it at random sites. It then tried 96 changes to the lowest. Another learned potential relaxed 144 more starts. DFT relaxed 4 of the proposed structures.", "known_errors": ["Against 9 binding energies of H, O and small molecules on Ru, Rh and Ir, derived from measurements, the mean absolute error was 0.33 eV (29% of the mean size) in rev-vdW-DF2, 0.49 (43%) in r²SCAN+rVV10, 0.33 (29%) in optB88-vdW and 0.29 (25%) in RPBE. In rev-vdW-DF2, all of them were too strong. RPBE's error is mostly that of NH₃ and two alkanes, which it binds too weakly or not at all. In rev-vdW-DF2, 7 differences between them of over 0.2 eV (0.61 on average) were 25% off, and 100% had the right sign. So rev-vdW-DF2 missed our pass mark (0.2 eV and 25%, with differences under 50% off and 85% right in sign). Trends between faces are barely tested. No measured case had a halogen, a precursor or a large ligand, or was on Mo or a compound.", "In all 26 whole reactions that were checked against tabulated enthalpies (of metal halides, carbonyls and RuO₄), all four methods put the way from the gaseous precursor to the film too far uphill, by a mean 1.6 to 1.9 eV a molecule (47% to 57% of the mean size). Their spread doesn't show this error, and how it's shared among the steps is unknown.", "A random 75 early fragments were searched again, about three times as hard and from another seed. In rev-vdW-DF2 that found a state over 0.1 eV lower (3% of a mean formation energy) in 6 of them, by at most 0.8 eV. The larger ones among them had had about 50 to 65 starts on PET-MAD, where later ones have 112."], "first_starts_that_became_something_else_on_PET-MAD": {"Al(CH3)2* + (EtCp)*": 1, "Al(cyclo[C(CH2CH3)CHCCHCH])(CH3)2* + H*": 1, "Al(EtCp)(CH3)* + CH3*": 1}, "adsorption_energy_eV": {"reaction": "Al(EtCp)(CH3)2(g) → Al(EtCp)(CH3)2*", "rev-vdW-DF2": -1.78, "r²SCAN+rVV10": -1.74, "optB88-vdW": -1.83, "RPBE": -0.22, "range": "1.61 eV, 116% of their mean size (0.09 eV without RPBE)", "signs": "agree"}, "formation_energy_eV": {"reaction": "Al(solid) + 9 CH4(g) → Al(EtCp)(CH3)2* + 10.5 H2(g)", "rev-vdW-DF2": 6.42, "r²SCAN+rVV10": 7.46, "optB88-vdW": 6.16, "RPBE": 9.12, "range": "2.96 eV, 41% of their mean size (1.30 eV without RPBE)", "signs": "agree"}, "desorption": {"about": "Whole, by detailed balance with an ideal gas, assuming that every collision sticks with no barrier, on 15 sites a nm². It may react sooner. The adsorbate's atoms vibrate harmonically on a rigid slab, with imaginary modes and those under 50 cm⁻¹ raised to that, which understates the entropy of what is loosely bound.", "°C": [200, 300, 400], "rev-vdW-DF2_zero_point_change_on_adsorbing_eV": -0.06, "free_energy_of_adsorption_at_10_Pa_eV": {"rev-vdW-DF2": [-0.28, 0.05, 0.36], "r²SCAN+rVV10": [-0.24, 0.09, 0.4], "optB88-vdW": [-0.33, 0.0, 0.31]}, "log10_rate_constant_per_s": {"rev-vdW-DF2": [0.9, 4.2, 6.5], "r²SCAN+rVV10": [1.3, 4.5, 6.8], "optB88-vdW": [0.3, 3.7, 6.1], "range": [1.0, 0.8, 0.7]}, "unbound_at_this_structure_or_too_weakly_bound_for_a_rate_in": ["RPBE"]}, "in_rev-vdW-DF2": {"bonded": "Al to 3 Al and 1 Ru; C to 1 Al (×4)", "bonds_to_the_slab_Å": {"Al1–Al(s)": [2.5, 2.68, 2.94], "Al1–Ru(s)": [2.7], "C6–Al(s)": [2.44], "C18–Al(s)": [2.12], "C20–Al(s)": [2.14], "C22–Al(s)": [2.1]}, "own_bonds_Å": {"Al1–C2": 1.99, "Al1–C6": 2.07, "C10–C14": 1.54, "C14–C17": 1.5, "C17–C18": 1.47, "Al1–C20": 2.37, "C18–C20": 1.57, "C20–C22": 1.59, "C17–C24": 1.38, "C22–C24": 1.49}, "bader_charge_e": -1.67, "bader_charges_e": {"Al1": 2.06, "C2": -0.7, "C6": -0.82, "C10": 0.03, "C14": 0.05, "C17": -0.09, "C18": -0.52, "C20": -0.79, "C22": -0.54, "C24": -0.18}, "work_function_eV": {"clean": 3.39, "with_it": 3.43}, "d_band_centre_of_the_bonded_atoms_when_clean_eV": -1.23, "largest_move_of_a_slab_atom_Å": 0.32, "wavenumbers_cm-1": "45 70 74 85 97 116 138 146 154 159 180 183 198 224 243 260 269 357 379 455 490 525 545 575 591 612 615 634 662 690 754 766 793 838 870 902 949 955 975 1027 1044 1080 1100 1154 1182 1190 1210 1216 1229 1287 1309 1355 1371 1387 1395 1401 1418 1443 1452 1511 2833 2876 2876 2898 2923 2931 2936 2943 2950 2957 2979 2984 3011 3013 3056", "poses_and_their_eV_above_it_on_the_structures_mesh": [["Al to 3 Al and 1 Ru; C to 1 Al (×4)", 0.0], ["Al to 4 Al and 1 Ru; C to 1 Al (×4)", 0.08], ["Al to 4 Al and 1 Ru; C to 1 Al (×2)", 0.17]], "structure_Å": "Al1 0.00 0.00 1.73; C2 -1.35 -0.64 3.04; H3 -1.34 -1.74 3.13; H4 -1.13 -0.23 4.04; H5 -2.40 -0.36 2.82; C6 1.85 -0.39 2.55; H7 1.94 0.46 3.25; H8 1.66 -1.31 3.14; H9 2.89 -0.52 2.18; C10 2.05 5.29 4.56; H11 2.69 6.09 4.96; H12 1.22 5.13 5.25; H13 2.65 4.36 4.53; C14 1.54 5.66 3.15; H15 0.99 6.61 3.20; H16 2.41 5.83 2.49; C17 0.67 4.58 2.58; C18 1.18 3.28 2.11; H19 2.04 2.89 2.69; C20 -0.07 2.33 2.10; H21 -0.11 1.84 3.09; C22 -1.30 3.33 2.06; H23 -2.13 3.00 2.71; C24 -0.70 4.63 2.49; H25 -1.30 5.49 2.81; Ru(s) -0.11 -0.48 -0.93; Al(s) -0.13 1.83 0.03; Al(s) -2.33 -0.51 0.01; Al(s) 2.10 -0.50 0.13; Al(s) 1.93 3.65 0.16; Al(s) -2.15 3.66 0.17"}, "notes_on_the_results": {"doubts": ["It has a ring that lies on the slab, and holds its Al by only one carbon, so it's well on the way to splitting."]}, "run_times": ["a search for a fragment's poses with the learned potential PET-MAD (151 atoms): 1,761 s on 16 vCPUs (AMD EPYC).", "relaxations with a learned potential, and not DFT (151 atoms): 45 s on one shared H100.", "rev-vdW-DF2 relaxation of a slab, 5 runs (126 to 151 atoms): 84 to 438 s each on 16 vCPUs (AMD EPYC, Intel Xeon).", "rev-vdW-DF2 single point on a slab, with a search for lower electronic states, 4 runs (126 to 151 atoms): 52 to 452 s each on 16 vCPUs (AMD EPYC).", "r²SCAN+rVV10 single point on a slab, with a search for lower electronic states, 2 runs (126 to 151 atoms): 325 to 361 s each on 16 vCPUs (AMD EPYC).", "optB88-vdW single point on a slab, with a search for lower electronic states, 2 runs (126 to 151 atoms): 91 to 166 s each on 16 vCPUs (AMD EPYC).", "RPBE single point on a slab, with a search for lower electronic states, 2 runs (126 to 151 atoms): 63 to 118 s each on 16 vCPUs (AMD EPYC).", "rev-vdW-DF2 force constants of an adsorbate by finite differences in the DFT code, 5 runs (151 atoms): 1,153 to 1,622 s each on 16 vCPUs (AMD EPYC)."]}